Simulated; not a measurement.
{"formula": "UO2(OH)2", "space_group": "Cmce", "property": "lattice thermal conductivity", "of": {"temperature_K": 600}, "method": {"name": "the phonons' Boltzmann equation with three-phonon, four-phonon and isotope scattering, and wave-like tunnelling between branches, on forces from r²SCAN+rVV10", "program": "The DFT code, phono3py 4.13 and FourPhonon 1.3, with our own scripts for the force constants", "known_error": "In our tests near 300 K, some in PBEsol, crystals that were too anharmonic for this method or had imaginary modes came out at 0.3 to 4 times the measured value."}, "notes": ["The crystal is taken as perfectly ordered, and any mixing of its elements on one kind of site, as in a solid solution, would usually lower the conductivity, and greatly if their masses differ widely.", "An element's sites are numbered in the order in which the structure lists them.", "Wavevectors q are in the reciprocal axes of the conventional cell. After ≡ comes the shortest equivalent one.", "The vibrations are calculated without spin–orbit coupling, which can shift them with such heavy atoms.", "The remaining notes are on the crystal's structure and ground state.", "Where empty 5f levels set the gap, that in r²SCAN+rVV10 can be far narrower than a hybrid functional's, and we haven't tested it against measurement.", "With spin–orbit coupling a gap in r²SCAN+rVV10 is usually too narrow, so it needn't be nearer the real one than the gap without."], "caution": "Some of these results are doubtful; see the notes after them.", "values": {"conductivity_W_per_m_K": null}, "structure": {"cell": {"a": 4.211, "b": 10.221, "c": 6.83}, "sites": [["U", "4a", 0, 0, 0], ["O", "8f", 0, 0.0707, 0.3501], ["O", "8f", 0, 0.1618, 0.9004], ["H", "8f", 0, 0.1665, 0.3548]], "relaxed_in": "r²SCAN+rVV10", "starting_structure": "a calculated one from the Materials Project"}, "ground_state": {"method": "r²SCAN+rVV10", "program": "dft", "energy_above_hull_meV_per_atom": 0, "magnetic_order": "none"}, "notes_on_the_results": {"notes": ["The conductivity isn't settled, since the calculation gives its phonons a mean width of 16.2% of their frequencies, counting none as over 100%, which is too wide for the method, whose limit is 8%. That width may be the method's error, since the crystal has stiff bonds, with phonons up to 3548 cm⁻¹, and where such bonds swing, as in a molecular ion, this method can overstate four-phonon scattering. Without four-phonon scattering, whose calculated rates are unsure once they are so high, the mean width would be 4.2%. The fitted force constants give no imaginary phonon.", "Much of the heat would pass by tunnelling between modes, which this method overestimates in a crystal of weakly bound layers, chains or molecules. The solution itself came to 3.74 W/(m K), as a mean over directions. That and the figures below may be far off, and count as no values. In our tests, crystals that were too anharmonic mostly came out at 0.4 to 0.9 times their measured conductivities, but CuI at 4 times. The force constants were fitted to the forces in 100 randomly displaced supercells, with Born charges found by perturbation theory with r²SCAN.", "By direction, the solution came to 3.94 W/(m K) along a, 3.92 along b and 3.36 along c. Across weak bonds the value is the least sure: in three layered crystals, other random supercells moved it by 11 to 24%, and the ratio of the best direction to the worst by up to 37%.", "The heat capacity is 3.15 MJ/(m³ K). In displacements as large as classical thermal motion's, the cubic forces are 24% of the harmonic ones. The strongest bonds set that figure, which says little of a loosely held atom. Over all the modes, most of which carry little heat, the phonons' widths are on average 16.2% of their frequencies, and would be 4.2% without four-phonon scattering. Four-phonon collisions make 16% of the scattering of those that carry the heat.", "Half of the heat is carried by phonons below 54 cm⁻¹, and nine tenths below 187, in a spectrum that reaches 3548 and whose widest gap runs from 996 to 3444. Half is carried by free paths of over 13 nm, in modes that hold 1.6% of the heat capacity. Half is carried by phonons that are faster than 2.6 km/s, and half by those that live longer than 4.3 ps. These medians follow whichever modes still carry the heat, so more scattering can raise them.", "By frequency, in steps of 50 cm⁻¹ from zero, the shares of the heat are 44, 39, 6, 2, 2, 1 and 2%, with 5% above 350. By branch, counted from the lowest at each wavevector, the first 6 carry 29, 27, 17, 8, 5 and 2%, and the other 36 together 12%.", "These are the 8 modes with the largest shares of the heat on this mesh of 630 wavevectors, each with its number of equivalent wavevectors, its frequency, speed and lifetime, and their joint share: branch 2 at q = (1/9, 1/5, 1/7), ×8, 32 cm⁻¹, 3.5 km/s, 15 ps, 3.3%; branch 2 at q = (1/9, 1/5, 0), ×4, 30 cm⁻¹, 3.7 km/s, 17 ps, 2.5%; branch 3 at q = (0, 1/5, 0), ×2, 28 cm⁻¹, 4.2 km/s, 25 ps, 2.1%; branch 3 at q = (0, 1/5, 1/7), ×4, 32 cm⁻¹, 3.3 km/s, 18 ps, 1.8%; branch 3 at q = (0, 0, 1/7), ×2, 27 cm⁻¹, 3.9 km/s, 23 ps, 1.8%; branch 3 at q = (1/9, 1/5, 0), ×4, 44 cm⁻¹, 4.4 km/s, 7.5 ps, 1.6%; branch 2 at q = (0, 1/5, 1/7), ×4, 26 cm⁻¹, 2.7 km/s, 22 ps, 1.4%; branch 3 at q = (1/9, 1/5, 1/7), ×8, 55 cm⁻¹, 4.3 km/s, 3.3 ps, 1.1%. The modes nearest Γ also stand for the longer waves that the mesh misses, so their shares, and those of the lowest frequencies, depend on the mesh. The four-phonon rates are sampled at random, so the lifetime and share of a mode that is scattered mostly that way can be far off.", "It would be 21% higher without four-phonon scattering, the same with one isotope of each element, and 1% lower by relaxation times, which treat every collision as resisting the flow. Tunnelling between modes gives 22% of it, or 0.84 W/(m K), which is left out of the shares of the heat above. Our own correction for the longest sound waves, which phono3py's mesh samples poorly, gives 8% of the conductivity. In grains of 100 nm, whose walls scatter every phonon, it is 3.23 W/(m K), or 86% as much. That includes 0.84 W/(m K) of tunnelling, which was calculated again with the walls' scattering added to the modes' widths. Of the heat in those grains, tunnelling aside, half is carried below 58 cm⁻¹ and nine tenths below 221, and the lowest three branches carry 68%. With tunnelling, the conductivity within such a grain is 3.51 W/(m K) along a, 3.31 along b and 2.88 along c. Tunnelling isn't calculated again for the mean values without four-phonon scattering and with one isotope of each element, but is held at 0.84 W/(m K).", "By the fitted force constants, the lowest optical mode at Γ is 53 cm⁻¹, moving the atoms mostly along b, with 82% of its kinetic energy on U and 17% on O (11% on O2); and the lowest mode of the waves that double the cell, at the zone-boundary point q = (1, 0, 0) ≡ (0, 1, 0), is 22 cm⁻¹, moving the atoms mostly along c, with 81% of its kinetic energy on U and 19% on O (11% on O1). Under 40 cm⁻¹ the fit can be off by tens of cm⁻¹, and can hide a weak instability. A mode can be low because its atoms are heavy, so these shares needn't show which atom is held most loosely.", "At 600 K its phonons are strongly damped. Heat then also shifts their frequencies, which is left out, and can change the value by a third or more. The widths and the four-phonon share may be too high, and the conductivity too low, since the crystal has stiff bonds, with phonons up to 3548 cm⁻¹, and where such bonds swing, as in a molecular ion, this method can overstate four-phonon scattering. Hydrogen's zero-point motion is large, and its effect on the force constants is left out. In our test, r²SCAN gave LiH 1.5 times its measured conductivity, and NaH 3 times a pressed pellet's.", "A separate calculation of its harmonic spectrum, by frozen waves, found no imaginary mode at its own wavevectors."]}, "run_times": {"this_property": ["Drawing of randomly displaced supercells: 2 s on 4 vCPUs (AMD EPYC).", "r²SCAN+rVV10 single point, 94 runs: from 6 s (42 atoms, 12 k-points) to 18 s (42 atoms, 24 k-points) on 16 vCPUs (AMD EPYC), summing to 15 min.", "r²SCAN+rVV10 single point, 10 runs (42 atoms): from 13 s (2×2×2 k-mesh) to 21 s (9 k-points) on 4 vCPUs (AMD EPYC), summing to 2.8 min.", "r²SCAN DFPT permittivity and Born charges with their ground state (14 atoms, 120 k-points, 480-point k-mesh for the field's response in a reduced basis, 672-point k-mesh for the sum of the electric susceptibility): 2.1 min on 16 vCPUs (AMD EPYC).", "phono3py and FourPhonon, phonon Boltzmann transport with three-phonon scattering and randomly sampled four-phonon processes, after a fit of force constants to given forces (14 atoms, 630 three-phonon q-points): 3.6 min on 16 vCPUs (AMD EPYC).", "Together these used 5.7 vCPU-hours."]}}